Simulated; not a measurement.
{"formula": "C12H30N2O14", "space_group": "P-1", "property": "spin–orbit splittings at the band edges", "method": {"name": "r²SCAN with spin–orbit coupling", "program": "dft", "known_error": "In our tests on 11 semiconductors with no atom heavier than tellurium, r²SCAN's split-off energies were typically 5% under the measured ones (in Carrier and Wei, arXiv:cond-mat/0403409), while its gaps are usually too narrow, and its spin splittings have had only one test against measurement (Sakano et al., arXiv:1205.3005)."}, "notes": ["The bands, and so the gap, were made self-consistent with spin–orbit coupling, with no atom moved.", "The crystal has an inversion, which with time reversal keeps every level twofold, so no band's spins are split.", "Coordinates of k are in the reciprocal axes of the conventional cell.", "The remaining notes are on the crystal's structure and ground state.", "In a crystal of molecules, the gap in r²SCAN+rVV10 was typically 35 to 45% narrower than by G₀W₀ in our tests."], "values": {"r²SCAN_gap_without_the_coupling_eV": 3.72, "r²SCAN_gap_with_the_coupling_eV": 3.72, "valence_top_at": "near k = (0.5, 0.25, 0.25)", "conduction_bottom_at": "near k = (0.17, 0.17, 0)", "valence_spin_splitting_meV": 0, "valence_spin_splitting_coefficient_α_eV_Å": 0, "conduction_spin_splitting_meV": 0, "conduction_spin_splitting_coefficient_α_eV_Å": 0}, "structure": {"cell": {"a": 7.291, "b": 7.565, "c": 9.474, "alpha": 73.29, "beta": 69.88, "gamma": 87.57}, "sites": [["C", "2i", 0.03, 0.1108, 0.2609], ["C", "2i", 0.0404, 0.726, 0.6798], ["C", "2i", 0.0763, 0.1314, 0.8084], ["C", "2i", 0.2507, 0.2019, 0.8306], ["C", "2i", 0.2556, 0.648, 0.4576], ["C", "2i", 0.4086, 0.726, 0.2988], ["H", "2i", 0.0548, 0.875, 0.0886], ["H", "2i", 0.0582, 0.0007, 0.3544], ["H", "2i", 0.0516, 0.2271, 0.7054], ["H", "2i", 0.0794, 0.3315, 0.3419], ["H", "2i", 0.0844, 0.6191, 0.7658], ["H", "2i", 0.1264, 0.6, 0.441], ["H", "2i", 0.1683, 0.1524, 0.1616], ["H", "2i", 0.2179, 0.3263, 0.8698], ["H", "2i", 0.2931, 0.0962, 0.9183], ["H", "2i", 0.308, 0.5294, 0.5289], ["H", "2i", 0.3108, 0.0148, 0.4735], ["H", "2i", 0.3664, 0.8567, 0.2344], ["H", "2i", 0.3743, 0.1611, 0.5399], ["H", "2i", 0.4243, 0.6277, 0.2311], ["H", "2i", 0.4888, 0.2495, 0.3079], ["O", "2i", 0.1144, 0.9547, 0.7846], ["O", "2i", 0.2024, 0.7869, 0.5359], ["O", "2i", 0.2687, 0.5725, 0.0365], ["O", "2i", 0.3462, 0.1462, 0.4495], ["O", "2i", 0.4113, 0.6458, 0.7844], ["O", "2i", 0.4094, 0.2444, 0.6838], ["O", "2i", 0.4684, 0.8178, 0.9176], ["N", "2i", 0.3816, 0.6818, 0.9205]], "relaxed_in": "r²SCAN+rVV10", "starting_structure": "a measured one from the Crystallography Open Database"}, "ground_state": {"method": "r²SCAN+rVV10", "program": "dft", "energy_above_hull_meV_per_atom": 354, "magnetic_order": "none"}, "notes_on_the_results": {"notes": ["Without the coupling, neither edge is a threefold level that lies clear of the other bands, so no split-off energy is given.", "The remaining notes are on the crystal's structure and ground state.", "Its volume ends 7% smaller than in the measured structure from which it began. The calculation leaves out thermal and zero-point expansion."]}, "run_times": {"this_property": ["r²SCAN single point, 2 runs (58 atoms): 9 s (36 k-points) and 20 s (96 k-points) on 16 vCPUs (AMD EPYC).", "r²SCAN single point with band energies, 2 runs (58 atoms, 36 k-points): 11 s (bands at 31 k-points) and 26 s (bands at 108 k-points) on 16 vCPUs (AMD EPYC).", "r²SCAN+SOC single point with band energies (58 atoms, 36 k-points, with a search for the band edges over many further k-points): 22 s on 16 vCPUs (AMD EPYC).", "Together these used 23 vCPU-minutes."]}}